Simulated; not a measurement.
{"formula": "Sc5Zn2Bi", "space_group": "I4/mcm", "property": "relaxed structure and formation energy", "method": {"name": "r²SCAN", "program": "our DFT code", "known_error": "On alloys and other crystals with few anions or none in our tests, it missed measured formation enthalpies by 0.05 eV per atom and volumes by 1.5% on average. Its competing phases and elements may have used any of our builds. Put on one zero, their energies agreed within 0.13 meV per atom in nine of ten, but about one magnetic run in fifty ended in another state."}, "notes": ["A learned potential took the relaxation's first steps, and DFT finished it. No distortion of lower symmetry was looked for, except any that an order of spins or orbitals brings, so the crystal may be unstable against one.", "The values with spin–orbit coupling rest on a further run, with no atom moved. All the others leave it out. In our tests on six compounds, our DFT code and VASP differed by 0.01 eV per atom on average in the coupling's effect on the formation energy.", "The hull is built from a list of measured and predicted phases of these elements, in the same method. Most of those were relaxed by a learned potential and then loosely by DFT, which in a few left the potential's cell as it was.", "In our tests the cohesive energies of 22 transition metals missed by 0.4 eV per atom on average, and a compound carries its elements' errors in proportion.", "Without spin–orbit coupling, which lowers free atoms of Tl, Pb, Bi and Po, the cohesive energy is too high.", "The states at the Fermi level are averaged over about 0.1 eV.", "A label such as Sc1 counts that element's sites, in the structure's order.", "The formation energy is relative to hcp Sc (ferromagnetic in r²SCAN, unlike the real metal; the moments lower that metal by about 40 meV per Sc atom), hcp Zn and rhombohedral Bi.", "Our list of phases has no other structure of this formula, so none was compared."], "values": {"formation_energy_eV_per_atom": -0.447, "energy_above_hull_meV_per_atom": 13, "cohesive_energy_eV_per_atom": 3.62, "band_gap_eV": 0.0, "states_at_fermi_level_per_eV_per_atom": 0.71, "unenhanced_sommerfeld_coefficient_mJ_per_K2_per_mol_of_atoms": 1.68, "density_g_per_cm3": 5.4, "volume_Å3_per_atom": 21.71, "magnetic_order": "none", "formation_energy_with_spin_orbit_eV_per_atom": -0.435, "band_gap_with_spin_orbit_eV": 0.0, "states_at_fermi_level_with_spin_orbit_per_eV_per_atom": 0.72, "dimensions_of_bonding": 3, "is_polar": false, "nearest_neighbours_Å": {"Sc–Zn": 2.81, "Sc–Bi": 3.04}, "neighbours": {"Sc1": "4 Zn at 2.93 Å, 2 Bi at 3.04 Å and 8 Sc at 3.35 Å", "Sc2": "3 Zn (2 at 2.81 and 1 at 2.83 Å), 2 Bi at 3.15 Å and 7 Sc at 3.28 to 3.49 Å", "Zn": "8 Sc (4 at 2.81, 2 at 2.83 and 2 at 2.93 Å) and 1 Zn at 2.95 Å", "Bi": "10 Sc (2 at 3.04 and 8 at 3.15 Å)"}, "lowest_mixture_of_other_formulas": [{"formula": "Sc2Bi", "space_group": "P4/nmm", "share_of_atoms": 0.375, "formation_energy_eV_per_atom": -0.66, "structure_is_by_analogy": true}, {"formula": "Sc2Zn", "space_group": "Pnma", "share_of_atoms": 0.375, "formation_energy_eV_per_atom": -0.295, "structure_is_from": "OQMD"}, {"formula": "ScZn", "space_group": "Pm-3m", "share_of_atoms": 0.25, "formation_energy_eV_per_atom": -0.407, "structure_is_from": "the Materials Project"}], "energy_above_that_mixture_meV_per_atom": 13}, "structure": {"cell": {"a": 7.558, "c": 12.164}, "sites": [["Sc", "4c", 0, 0, 0], ["Sc", "16l", 0.1536, 0.6536, 0.1428], ["Zn", "8h", 0.3622, 0.8622, 0], ["Bi", "4a", 0, 0, 0.25]], "relaxed_in": "r²SCAN", "before_relaxation": {"source": "a calculated one from the Alexandria database", "space_group": "I4/mcm", "cell": {"a": 7.615, "c": 12.13}, "sites": [["Sc", "4c", 0, 0, 0], ["Sc", "16l", 0.1521, 0.6521, 0.1437], ["Zn", "8h", 0.3596, 0.8596, 0], ["Bi", "4a", 0, 0, 0.25]]}}, "notes_on_the_results": {"notes": ["No lower state came from starting with parallel or opposed spins. The relaxation ended with a net 0.45 μB in its cell of 16 atoms, which counts as only a trace, so the final run had no spin."]}, "run_times": {"relaxation_and_ground_state": ["The learned potential PET-MAD, first guess at the structure, which DFT may not use (16 atoms): 17 s on 4 vCPUs (AMD EPYC).", "Our DFT code, r²SCAN single point, 7 runs (16 atoms): from 17 s (3×3×3 k-mesh, spin-polarised) to 57 s (128 k-points, spin-polarised, light settings) on 4 vCPUs (AMD EPYC), summing to 3.6 min.", "Our DFT code, r²SCAN single point, 4 runs (16 atoms, 128 k-points, spin-polarised, light settings): 21 to 29 s each on 16 vCPUs, summing to 1.7 min.", "Our DFT code, r²SCAN relaxation, 2 runs (16 atoms, 5×5×5 k-mesh, spin-polarised, 5 steps): 25 to 30 s each on 16 vCPUs (AMD EPYC).", "Our DFT code, r²SCAN single point with band energies (16 atoms, 128 k-points, bands at 70 k-points): 14 s on 16 vCPUs (AMD EPYC).", "Our DFT code, r²SCAN single point with density of states (16 atoms, 75 k-points, 600-point k-mesh for the density of states): 11 s on 16 vCPUs (AMD EPYC).", "Our DFT code, r²SCAN+SOC single point with density of states (16 atoms, 75 k-points, 600-point k-mesh for the density of states): 34 s on 16 vCPUs (AMD EPYC).", "Together these used 73 vCPU-minutes."]}}